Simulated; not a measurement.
{"property": "adsorption energy", "adsorbate": "NO", "adsorbate_name": "nitric oxide", "adsorbate_formula": "NO", "surface": "bare monoclinic ZrO₂(-111)", "series": ["Adsorption of light diatomic gases on bare monoclinic ZrO₂(-111), changing the molecule", "Adsorption of NO on bare oxides, changing the oxide", "Adsorption of NO on monoclinic ZrO₂(-111), changing how the surface is ended"], "definition": "The energy of the slab with one adsorbate, less those of the relaxed clean slab and the free adsorbate, so that a negative one means binding. It has no zero-point, thermal or spin–orbit term.", "method": "Plane-wave PAW DFT, with a dipole correction and Gaussian smearing of 0.01 eV, extrapolated to none. r²SCAN+rVV10 relaxed the slabs at a cutoff of 570 eV with the Γ point. rev-vdW-DF2, RPBE-D3, HSE06-D3 and ωB97M-V are self-consistent single points on those structures, at 510 eV (570 for ωB97M-V). D3 is the dftd3 library's, with zero damping for RPBE and Becke–Johnson damping for HSE06. The free adsorbate is in a box, at Γ. The DFT code's cutoffs are the middle of a smooth edge, and its single points have its search for lower electronic states. Its runs with the adsorbate are spin-polarised, with the total moment held.", "slab": "The slab was cut from the bulk crystal, with 3 trilayers, of which the lowest is held. Its back is bare and relaxed. Its cell has 72 O and 36 Zr, and one adsorbate on one side, which is 0.75 per nm².", "search": "The learned potential PET-MAD with D3 proposed poses from 80 starts and 24 further moves. DFT took a few steps in 11 trials, and went on to relax 5. The search was for the whole molecule, and didn't look for its reactions, whose products may lie much lower. Starts were put in contact, so a barrier may lie between the gas and a structure here.", "known_errors": "Against 25 measured energies of small molecules on bare MgO, TiO₂ and ZnO, r²SCAN+rVV10 passed our check. It missed them by 0.12 eV on average (20% of their mean), always binding too strongly, and changes between like cases by 0.08 eV (23%). The other methods' errors in the energies were 9% in rev-vdW-DF2, 17% in RPBE-D3, 24% in HSE06-D3 and 19% in ωB97M-V. None of those adsorbates was a radical or a reactive fragment, so this case counts as unchecked. In 76 adsorptions of molecules on silicon and, less often, its oxide and nitride, mostly weak ones, the mean differences from our values corrected to CCSD(T) were 8% (0.05 eV) for r²SCAN+rVV10, 10% for rev-vdW-DF2, 12% for ωB97M-V, 15% for RPBE-D3 and 17% for HSE06-D3. In 70 random cases, two searches that were at least as thorough as this one differed by over 0.05 eV in five (by up to 1.2 eV, or about 50%), and in a sixth only one of them found a minimum with the molecule whole. So a lower structure is missed in a few per cent or more. In 25 cases, 1.3 to 2 times the area moved the energy by 0.02 eV on average (1%), and 0.19 at most. In 27 cases on nine crystalline faces, a slab half as thick again moved it by 0.01 eV on average (1%) and 0.08 at most, but on rutile TiO₂(110) the thickness moved it by up to 0.3 eV (12%).", "adsorption_energy_eV": {"r²SCAN+rVV10": -0.54, "rev-vdW-DF2": -0.49, "RPBE-D3": -0.35, "HSE06-D3": -0.43, "ωB97M-V": -0.43}, "agreement": "The 5 functionals agree on the sign. They span 0.19 eV, or 35% of r²SCAN+rVV10's value.", "log10_of_the_desorption_rate_per_s": {"about": "Only an estimate, which takes the binding energy for the barrier. Its prefactor of 1e15 per second is assumed, and could be off by two or three powers of ten. Each 0.1 eV of error in the energy is about another, and r²SCAN+rVV10 mostly binds too strongly, so the true rate is probably higher, and may lie outside the range. A reaction may come first.", "150 °C": {"r²SCAN+rVV10": 9, "range_over_the_functionals": [9, 11]}, "300 °C": {"r²SCAN+rVV10": 10, "range_over_the_functionals": [10, 12]}}, "in_r²SCAN+rVV10": {"geometry": {"about": "A bond here is a distance within 0.4 Å of the sum of two covalent radii, or 0.3 Å with H.", "binding": "Its N is bonded to 1 Zr of the surface.", "bonds_to_the_surface": {"adsorbate N to surface Zr (which had bonds to 6 O)": {"ang": [2.5], "bond_index_ICOBI": [0.25]}}, "height_of_its_lowest_N_over_the_outermost_O_ang": 1.3, "its_most_changed_bonds_free_and_adsorbed_ang": {"N–O": [[1.146, 1.142]]}, "largest_move_in_the_slab_but_for_H_ang": {"O": 0.07}, "shortest_distance_to_its_periodic_images_ang": 11.1}, "parts_of_the_energy_eV": {"straining_the_slab": 0.03, "straining_the_adsorbate": 0.0, "joining_the_two_in_those_shapes": -0.57}, "rVV10's_term_within_the_whole_eV": -0.14, "bader_charges_e": {"net_on_the_adsorbate's_atoms": -0.02, "at_its_closest_bonds_before_and_after": {"adsorbate N": [0.45, 0.37], "surface Zr (which had bonds to 6 O)": [2.65, 2.65]}}, "dipole_of_the_free_adsorbate_debye": 0.18, "shift_of_the_vacuum_level_on_adsorption_eV": -0.15, "moments_muB": {"free_adsorbate": 1.0, "clean_slab": 0.0, "slab_with_the_adsorbate": 1.0, "of_which_on_the_adsorbate_by_hirshfeld": 0.92}, "vibrations": {"about": "Harmonic and unscaled. The slab is fixed. Modes against the surface are rough, and those under 100 cm⁻¹ aren't listed.", "free_per_cm": [1957], "adsorbed_per_cm": [1947, 241, 204, 148], "change_of_zero_point_energy_on_adsorption_eV": 0.04}, "structure": {"about": "In Å, from the slab's nearest atom, with z along the outward normal.", "cell_ang": [[11.97, 0.0, 0.0], [-4.981, 11.115, 0.0], [0.0, 0.0, 26.0]], "adsorbate": ["N 0.35 0.52 2.42", "O 1.25 0.89 3.02"], "nearest_atoms_of_the_slab": ["Zr 0.00 0.00 0.00", "O -0.60 2.12 0.60", "O 2.04 0.59 -0.08", "O 2.14 3.07 1.12", "O -1.20 -1.57 0.67", "O 1.26 -1.75 0.22", "O -2.03 0.47 -0.81", "Zr 0.63 3.98 0.21", "Zr 3.25 2.26 -0.32", "Zr 3.18 -1.22 -0.32"]}}, "orbital_levels_from_the_vacuum_eV": {"about": "A thin slab's edges differ from a thick crystal's, and may be those of either face. An empty level within 1.2 eV of the vacuum is left out.", "r²SCAN+rVV10": {"clean_slab_over_the_whole_zone": {"highest_filled": -6.85, "lowest_empty": -2.74}, "free_adsorbate": {"highest_filled": -4.91, "lowest_empty": -3.91}, "with_the_adsorbate_on_the_mesh": {"highest_filled": -5.86, "lowest_empty": -4.49, "shares_of_those_on_the_adsorbate": [0.91, 0.91]}}, "HSE06": {"clean_slab_over_the_whole_zone": {"highest_filled": -7.54, "lowest_empty": -2.34}, "free_adsorbate": {"highest_filled": -5.95, "lowest_empty": -3.13}, "with_the_adsorbate_on_the_mesh": {"highest_filled": -6.86, "lowest_empty": -3.78, "shares_of_those_on_the_adsorbate": [0.89, 0.92]}}}, "runs_below": "They are those on the slab with its adsorbate, and any that ran out of memory. The references' had like inputs, and are left out with their warnings. The first steps were stopped after six on purpose, which the DFT code can call a failure.", "run_times": ["search for poses with the learned potential PET-MAD-S 1.6.0 and D3 (110 atoms): 985 s on 16 vCPUs (AMD EPYC).", "r²SCAN+rVV10 first steps from several poses in the DFT code, 3 runs (110 atoms): 423 to 1,609 s each on 8 vCPUs (Intel Xeon).", "r²SCAN+rVV10 relaxation, 5 runs (110 atoms): 206 to 745 s each on 8 vCPUs (AMD EPYC).", "r²SCAN+rVV10 forces at displaced structures, for vibrations, in the DFT code (110 atoms): 626 s on 8 vCPUs (AMD EPYC).", "r²SCAN+rVV10 single point, 2 runs (110 atoms): 237 to 283 s each on 8 vCPUs (AMD EPYC).", "rev-vdW-DF2 and RPBE single points (110 atoms): 209 s on 8 vCPUs (AMD EPYC).", "HSE06 single point (110 atoms): 1,396 s on 8 vCPUs (AMD EPYC).", "run in the DFT code that needed more memory: 839 s on 8 vCPUs (AMD EPYC).", "run in the DFT code that needed more memory: 4,241 s on 16 vCPUs (Intel Xeon).", "ωB97M-V single point (110 atoms): 3,310 s on 32 vCPUs (Intel Xeon)."]}